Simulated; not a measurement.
{"formula": "LaMgSn2", "space_group": "I-42m", "property": "Seebeck coefficient against doping and temperature", "of": {"carriers": "holes"}, "method": {"name": "Boltzmann equation at a constant relaxation time, on HSE06's bands with spin–orbit coupling, as our own script fitted them to its levels and r²SCAN's", "program": "The DFT code and BoltzTraP2 26.3.1", "known_error": "In our tests on five undoped semimetals at 300 K, it had the wrong sign in two, and missed the measured coefficients by 8 to 79 μV/K, while it gave another, Fe₂VAl, a false gap of about 1 eV. In later tests with the DFT code on ScAs and WSi₂, whose bands overlap by over 1 eV, it had the right signs, and missed their small coefficients by up to 7 μV/K. Our only test on a doped crystal whose bands overlap by over 0.1 eV in r²SCAN was Cu₃SbSe₄, which is really a semiconductor, and there it missed measured coefficients by up to 370 μV/K."}, "notes": ["BoltzTraP2 interpolated the bands from 607 k-points that symmetry leaves distinct, and misses further points near the edges by about 2 meV.", "Each mass is that of one parabolic band with as many holes and the same conductivity or Seebeck coefficient. Those are of the holes alone, and count the undoped crystal's own among them.", "The values without an axis are for grains of all orientations side by side.", "While one sign of carrier conducts, the coefficient depends on how the relaxation time changes with energy, and not on its length. The second set of values has scattering in proportion to the density of states, which in doped crystals missed measurements by more, nearly always falling short, and sometimes had the wrong sign. Among undoped semimetals it had the measured sign in CoSi, NbP, NbAs, TaAs and ScAs, but on r²SCAN's bands not in Fe₂VAl.", "Doping only moves the Fermi level in the static crystal's bands, which is crude at 10²¹ per cm³. Phonon drag and polarons are left out, and whether the crystal can be so doped or so heated isn't calculated."], "caution": "Some of these results are doubtful; see the notes after them.", "structure": {"cell": {"a": 8.374, "c": 12.535}, "sites": [["La", "4d", 0, 0.5, 0.25], ["La", "4e", 0, 0, 0.159], ["Mg", "8i", 0.1648, 0.1648, 0.3996], ["Sn", "8f", 0.3247, 0, 0], ["Sn", "8i", 0.1914, 0.1914, 0.6529]], "relaxed_in": "r²SCAN", "starting_structure": "a calculated one from the Open Quantum Materials Database"}, "values": {"net_doping_per_cm3": [1e+18, 1e+19, 1e+20, 1e+21], "seebeck_coefficient_microvolt_per_K": {"300 K": [-1, -1, 1, 14], "600 K": [4, 4, 6, 23], "900 K": [12, 12, 14, 28]}, "seebeck_coefficient_with_scattering_by_density_of_states_microvolt_per_K": {"300 K": [5, 5, 2, 6], "600 K": [13, 13, 11, 6], "900 K": [21, 21, 19, 4]}, "seebeck_coefficient_by_axis_microvolt_per_K": {"a": {"300 K": [-1, 0, 1, 17], "600 K": [6, 6, 8, 27], "900 K": [16, 16, 18, 32]}, "c": {"300 K": [-3, -3, -1, 2], "600 K": [-5, -5, -4, 7], "900 K": [-2, -2, -1, 12]}}, "conductivity_over_relaxation_time_1e18_per_ohm_m_s": {"300 K": [67, 67, 67, 82], "600 K": [69, 70, 70, 83], "900 K": [72, 72, 72, 84]}, "conductivity_over_relaxation_time_by_axis_1e18_per_ohm_m_s": {"a": {"300 K": [78, 78, 78, 99], "600 K": [80, 80, 81, 100], "900 K": [83, 83, 84, 100]}, "c": {"300 K": [47, 47, 47, 47], "600 K": [48, 48, 48, 48], "900 K": [49, 49, 49, 50]}}, "undoped_seebeck_coefficient_microvolt_per_K": {"300 K": -1, "600 K": 4, "900 K": 12}, "undoped_seebeck_coefficient_with_scattering_by_density_of_states_microvolt_per_K": {"300 K": 5, "600 K": 13, "900 K": 21}, "undoped_seebeck_coefficient_by_axis_microvolt_per_K": {"a": {"300 K": -1, "600 K": 6, "900 K": 16}, "c": {"300 K": -3, "600 K": -5, "900 K": -2}}, "undoped_conductivity_over_relaxation_time_1e18_per_ohm_m_s": {"300 K": 67, "600 K": 69, "900 K": 72}, "undoped_conductivity_over_relaxation_time_by_axis_1e18_per_ohm_m_s": {"a": {"300 K": 78, "600 K": 80, "900 K": 83}, "c": {"300 K": 47, "600 K": 48, "900 K": 49}}, "undoped_carriers_of_each_sign_per_cm3": {"300 K": 3.6e+20, "600 K": 4.1e+20, "900 K": 4.8e+20}, "fermi_level_below_the_valence_band_top_eV": {"300 K": [0.25, 0.25, 0.27, 0.44], "600 K": [0.25, 0.25, 0.27, 0.43], "900 K": [0.26, 0.26, 0.28, 0.43]}, "conductivity_mass_in_electron_masses": {"300 K": [0.34, 0.34, 0.35, 0.45], "600 K": [0.36, 0.37, 0.38, 0.46], "900 K": [0.4, 0.4, 0.41, 0.49]}, "seebeck_mass_in_electron_masses": {"300 K": [0.62, 0.63, 0.66, 0.96], "600 K": [0.71, 0.72, 0.73, 0.9], "900 K": [0.77, 0.77, 0.78, 0.84]}, "highest_power_factor_over_relaxation_time_1e10_W_per_m_K2_s": {"300 K": 1.6, "600 K": 4.6, "900 K": 6.6}, "doping_at_that_power_factor_per_cm3": {"300 K": 1e+21, "600 K": 1e+21, "900 K": 1e+21}, "seebeck_coefficient_at_that_power_factor_microvolt_per_K": {"300 K": 14, "600 K": 23, "900 K": 28}, "overlap_of_these_bands_eV": 0.67}, "ground_state": {"method": "r²SCAN", "program": "dft", "energy_above_hull_meV_per_atom": 11, "magnetic_order": "none"}, "notes_on_the_results": {"notes": ["The bands are r²SCAN's, corrected by a fit to HSE06's own levels at 46 k-points. Near the edges the fit misses a point that is left out of it by about 6 meV, on average.", "The bands have an overlap of 0.67 eV, against an overlap of 0.53 eV in r²SCAN with spin–orbit coupling. A narrow gap or an overlap can change much with the method, and these results with it. HSE06 was made self-consistent on a thin k-mesh, which can widen a narrow gap by about 0.05 eV. HSE06 places f bands only roughly, so these results would be unreliable if the narrow f bands of La lay near a band edge, which this calculation doesn't tell.", "Within 0.3 eV of their top, the valence bands have maxima at the zone-boundary point k = (0, 0, 1) (one valley), at a point near k = (0.08, 0.08, 0) (4 valleys, in one spin–orbit branch, 0.04 eV lower), at Γ (one valley, in one spin–orbit branch, 0.19 eV lower) and at the zone-boundary point k = (0, 0, 1) (one valley, 0.25 eV lower). Here k is in the reciprocal axes of the conventional cell. Valleys with a barrier of under 15 meV between them count as one. Where the coupling parts the spins, a valley that is named for a point may lie beside it.", "If the real crystal has a gap, even HSE06 may leave it too narrow or closed, since the structure was relaxed without one, which can move the bonds that set it.", "The undoped crystal's own electrons and holes change the coefficient by 10 μV/K or more up to 10²¹ per cm³ at 300 K, up to 10²¹ at 600 K and up to 10²¹ at 900 K, and the second set's often at heavier doping and lower temperature too. Those values, of which some even have their sign reversed, hang on the overlap, and on giving electrons and holes the same relaxation time.", "The undoped values hang on the overlap, and the coefficient above all on the assumption that electrons and holes have the same relaxation time. At 300 K the two sets disagree even in its sign, so the bands alone don't settle it.", "The highest power factor is sought among the dopings of 10¹⁷ to 10²¹ per cm³ that give the coefficient the carriers' own sign, and leave the Fermi level within 0.5 eV of the overlap. At 300, 600 and 900 K it is still rising at one of those limits. At 300, 600 and 900 K its coefficient is under 100 μV/K in size, so the carriers' own conduction of heat would leave a poor thermoelectric."]}, "run_times": {"this_property": ["r²SCAN+SOC single point with band energies, 14 runs (16 atoms, 5×5×5 k-mesh): from 39 s (bands at 4 k-points) to 2.0 min (bands at 61 k-points) on 16 vCPUs (AMD EPYC), summing to 21 min.", "Gaussian-process model of a hybrid's correction to the bands, 4 runs: 3 to 4 s each on 4 vCPUs (AMD EPYC), summing to 15 s.", "HSE06+SOC single point with band energies, 4 runs (16 atoms, 2×2×2 k-mesh, light settings): from 2.1 min (bands at 9 k-points) to 3.2 min (bands at 12 k-points) on 32 vCPUs (AMD EPYC), summing to 11 min.", "BoltzTraP2, band interpolation and Boltzmann transport (16 atoms, 32 bands, 607 irreducible k-points): 13 s on 4 vCPUs (AMD EPYC).", "BoltzTraP2, band interpolation and search for valleys (16 atoms, 32 bands, 607 irreducible k-points): 8 s on 4 vCPUs (AMD EPYC).", "Together these used 11 vCPU-hours."]}}